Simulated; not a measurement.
{"formula": "Y2PtN2", "space_group": "I4/mmm", "property": "optical response and colour of a metal", "method": {"name": "r²SCAN", "program": "dft", "known_error": "In our tests on 21 metals, its reflectance near 633 nm missed the measured one by 4 percentage points in the median, but by 19 to 28 in copper, TiN and AuAl₂, and in an earlier test by 38 in VN."}, "notes": ["The spectrum is that of independent particles, without local fields or spin–orbit coupling. The free electrons' damping isn't calculated, but taken as 0.1 eV. The transitions between bands are smeared by 0.1 eV, and their lifetimes, which would smooth peaks and dips, are left out.", "A reflectance is a flat surface's at normal incidence, and the colour is that of its mirror reflection in daylight. They and ε are means over polarisations. The film is free-standing and has that mean ε, and the sunlight is AM1.5G. The sphere is far smaller than the wavelength, and a value for a range is a mean over photon energy."], "caution": "Some of these results are doubtful; see the notes after them.", "values": {"unscreened_plasma_energy_of_free_electrons_eV": null, "polarisation_of_plasmon_and_onset": "none, as they are those of the mean ε", "lowest_plasmon_eV": null, "interband_onset_eV": null, "reflectance_percent": {"450 nm": 22, "550 nm": 39, "633 nm": 49, "650 nm": 51}, "permittivity_at_633_nm": {"ε1": -2.5, "ε2": 8.6}, "interband_ε2": {"0.5 eV": 9.1, "0.75 eV": 9.8, "1 eV": 16, "1.25 eV": 39, "1.5 eV": 27, "2 eV": 8.0, "3 eV": 4.3, "5 eV": 7.1}, "plasmonic_quality_−ε1/ε2_at_633_nm": 0.29, "colour_CIELAB": {"L*": 69, "a*": 4, "b*": 23, "C*": 23}, "sunlight_absorbed_by_an_opaque_piece_percent": 54, "daylight_through_a_10_nm_film_percent": 55, "width_of_hyperbolic_range_eV": 0.0, "absorption_of_a_small_sphere_in_water_um2_per_um3": {"400 to 700 nm": 24, "700 to 1350 nm": 5.0}, "mean_interband_ε2_from_800_to_2500_nm": 21}, "structure": {"cell": {"a": 3.44, "c": 12.69}, "sites": [["Y", "4e", 0, 0, 0.3458], ["Pt", "2a", 0, 0, 0], ["N", "4e", 0, 0, 0.1651]], "relaxed_in": "r²SCAN", "starting_structure": "a calculated one from the Alexandria database"}, "ground_state": {"method": "r²SCAN", "program": "dft", "energy_above_hull_meV_per_atom": 0, "magnetic_order": "none"}, "notes_on_the_results": {"notes": ["In this method it is a semimetal, whose few free carriers depend on how the Fermi level is smeared. Their plasma energy comes out about 1.0 eV (0.9 across c and 1.1 along c), which is too rough to count as a value, and the plasmon gets none either.", "Up to 8 eV, the mean ε₂ of the transitions between bands has local peaks of 38 at 1.3 eV, 7.5 at 5.0 eV and 8.6 at 6.1 eV. It is already over 1 at 0.3 eV, the lowest energy that is looked at, so no onset is given.", "At 633 nm, by axis, ε is −6.1 + 9.1i across c and 4.8 + 7.5i along c. Depending on the polarisation, it reflects 59% across c and 31% along c, a contrast of 28 points.", "Between 0.5 and 5 eV, a small sphere of it in water absorbs with its most prominent peak at 2.33 eV, where its cross-section for each volume is 33 μm² per μm³ and ε is −1.6 + 5.1i for the polarisation that absorbs most. The sphere's plasmon needs ε₁ near −3.5 and a small ε₂.", "From 1.39 eV to 2.52 eV, ε₁ is negative for one polarisation and positive for another, and that is the widest of several such stretches. But to count as hyperbolic it has to be larger in size than ε₂ in both, and no such range is 0.05 eV wide. Within that stretch it comes nearest at 1.99 eV, where ε is −5.6 + 8.6i across c and 4.9 + 7.4i along c.", "The remaining notes are on the crystal's structure and ground state.", "The ground state's bands, in r²SCAN, touch or overlap only slightly, and that functional can close a real gap.", "Spin–orbit coupling takes the ground state's density of states at the Fermi level from 0.05 to 0.07 per eV per atom."]}, "run_times": {"this_property": ["r²SCAN single point with independent-particle optics (5 atoms, 800 k-points, 39 empty bands): 6.3 min on 4 vCPUs (AMD EPYC)."]}}